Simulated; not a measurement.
{"formula": "C8H20N14Ni", "space_group": "P-1", "property": "refractive index and optical absorption", "method": {"name": "r²SCAN+rVV10 by independent particles, moved to HSE06's gap, without excitons, local fields, phonons or spin–orbit coupling", "program": "dft", "known_error": "We have no test on magnets, and in our tests on 54 other crystals with direct gaps over 1.2 eV, it missed the refractive index measured below the gap by 3% on average."}, "notes": ["HSE06 can open a false gap in a magnetic chalcogenide, pnictide or intermetallic compound of V, Cr, Fe, Co or Ni that is really a metal, or make a real gap far too wide: in one of our tests three times the measured one.", "The onsets share the error of HSE06's gap. In our tests on 44 magnetic insulators of 3d metals, HSE06 missed the measured gap, mostly an edge of absorption, by 0.7 eV on average, and was usually too wide.", "The remaining notes are on the crystal's structure and ground state.", "Without a U, the gap in r²SCAN+rVV10 of a compound with moments on an open d shell can be several times too narrow.", "r²SCAN+rVV10 can choose the wrong magnetic order, or give one to a crystal that really has none."], "caution": "Some of these results are doubtful; see the notes after them.", "structure": {"cell": {"a": 6.69, "b": 8.062, "c": 8.139, "alpha": 114.18, "beta": 113.6, "gamma": 97.9}, "sites": [["Ni", "1a", 0, 0, 0], ["C", "2i", 0.0583, 0.2373, 0.4855], ["C", "2i", 0.1917, 0.8943, 0.6857], ["C", "2i", 0.1784, 0.3663, 0.4339], ["C", "2i", 0.3478, 0.6306, 0.0959], ["N", "2i", 0.1694, 0.7845, 0.2272], ["N", "2i", 0.1802, 0.8309, 0.0902], ["N", "2i", 0.2003, 0.0525, 0.8673], ["N", "2i", 0.2505, 0.2582, 0.2847], ["N", "2i", 0.2734, 0.6578, 0.2328], ["N", "2i", 0.2921, 0.7374, 0.006], ["N", "2i", 0.4617, 0.5013, 0.06], ["H", "2i", 0.0561, 0.3303, 0.6266], ["H", "2i", 0.0599, 0.4279, 0.3626], ["H", "2i", 0.1328, 0.1423, 0.8216], ["H", "2i", 0.1608, 0.1495, 0.5224], ["H", "2i", 0.2808, 0.9542, 0.6239], ["H", "2i", 0.2843, 0.8088, 0.7386], ["H", "2i", 0.3117, 0.3507, 0.2456], ["H", "2i", 0.3297, 0.4872, 0.5786], ["H", "2i", 0.3717, 0.1349, 0.9773], ["H", "2i", 0.3886, 0.2261, 0.3602]], "relaxed_in": "r²SCAN+rVV10", "starting_structure": "a measured one from the Crystallography Open Database"}, "values": {"refractive_index_at_long_wavelengths": 1.79, "electronic_permittivity": 3.2, "refractive_index_at_589_nm": 1.87, "refractive_index_at_589_nm_by_polarisation": {"at 60° from a": 1.64, "at 27° from c": 1.8, "at 33° from a": 2.13}, "birefringence_at_long_wavelengths": 0.413, "birefringence_at_589_nm": 0.49, "abbe_number": null, "onset_of_direct_absorption_at_1_per_μm_eV": 2.38, "onset_above_band_gap_eV": 0.11, "onset_of_direct_absorption_at_10_per_μm_eV": 3.3, "direct_absorption_at_589_nm_per_μm": 0, "efficiency_of_an_ideal_solar_cell_0.5_μm_thick_by_direct_absorption_percent": 8.4}, "ground_state": {"method": "r²SCAN+rVV10", "program": "dft", "energy_above_hull_meV_per_atom": 190, "magnetic_order": "ferromagnetic", "kind_of_order_is_decided_in_this_method": false}, "notes_on_the_results": {"notes": ["Every transition is moved up by 1.46 eV, which makes the least direct gap 2.36 eV, as in HSE06. The band gap in HSE06 is 2.27 eV, and without phonons nothing is absorbed between the two.", "The transition across r²SCAN+rVV10's least direct gap, at Γ, is forbidden or nearly so: its Kane energy 2|p|²/m is under 0.01 eV. The first transition at that point whose mean Kane energy is 1 eV or more lies 1.95 eV higher.", "Some polarisation reaches 1 per μm at 2.36 eV, and each has done so by 3.18 eV. But they don't all reach it at once until 4.83 eV.", "Up to 9 eV, the mean ε₂, smoothed, has 6 peaks, of which the lowest in energy and the most prominent are 0.32 at 2.5 eV, 3.9 at 4.3 eV, 1.7 at 6.9 eV and 2.5 at 8.4 eV.", "The mean index doesn't rise from 656 nm to 486, where it is 1.84 and 1.83, so it has no Abbe number.", "Sunlight (AM1.5G) offers 9.4 mA/cm² above the band gap of 2.27 eV, of which a film 500 nm thick on a mirror, with no reflection at its front, absorbs 4.7 by direct transitions. With only the radiative loss of a perfect absorber with that gap, a film's efficiency would be 8.4%. That is as uncertain as the absorption near the edge.", "The shift exceeds the gap that it corrects, so the strength of the absorption near the edge is uncertain. Where that absorption is strong, the index is uncertain too, even at long wavelengths. In a magnet one shift for all transitions is crude, and those within an ion's own shell, which colour many such crystals, are missing. Local fields would lower the index and the absorption most for light polarised perpendicular to its chains.", "The remaining notes are on the crystal's structure and ground state.", "Its volume ends 7% smaller than in the measured structure from which it began. The calculation leaves out thermal and zero-point expansion.", "The magnetic order is undecided, since the lowest states are too close to rank with confidence.", "The gap depends on the order: in r²SCAN+rVV10 and on the same k-points, another state, with opposed spins and no net moment, has a gap that is 0.08 eV wider."]}, "run_times": {"this_property": ["HSE06 single point with band energies (43 atoms, 3×3×3 k-mesh, bands at 7 k-points, spin-polarised): 62 s on 16 vCPUs (AMD EPYC).", "r²SCAN+rVV10 single point with independent-particle optics, 2 runs (43 atoms, 160 k-points, spin-polarised): 1.8 min (1 k-point for the optics, 56 empty bands) and 25 min (97 empty bands) on 16 vCPUs (AMD EPYC).", "Together these used 7.3 vCPU-hours."]}}